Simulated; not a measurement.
{"formula": "CuMgO2", "space_group": "Cmme", "property": "infrared spectrum", "method": {"name": "r²SCAN, from the harmonic vibrations at Γ and the Born charges, with those charges from Berry phases, and with the electronic permittivity in HSE06", "program": "dft", "known_error": "In our tests of r²SCAN on 200 measured infrared and Raman lines of 41 crystals, half of the frequencies were within 1.6% and nine in ten within 7%, soft ones worst, but no intensity was compared with a measurement; none of those tests was on a magnet."}, "notes": ["In our tests HSE06's electronic permittivity was 5% below the measured one in MnO, and 7 to 25% below PBEsol+U's in four oxides.", "Only a few kinds of bond are examined in naming a mode's motion, so it may also stretch others.", "The lines are at their harmonic, transverse frequencies. Stability away from Γ wasn't calculated. Intensities are areas, averaged over directions and for a mole of the formula as it's written. A relative one has the largest as 100, and is null where symmetry forbids the line. Brackets give the direction of the field that is absorbed. Only the main shares of the kinetic energy are given.", "The remaining notes are on the crystal's structure and ground state.", "r²SCAN can choose the wrong magnetic order, or give one to a crystal that really has none."], "caution": "The crystal's structure or ground state is in some doubt; see the notes after the results.", "values": {"infrared_active_lines": 13, "strongest_line_cm-1": 462, "its_intensity_km_per_mol": 802, "total_intensity_km_per_mol": 2227, "highest_polar_longitudinal_frequency_cm-1": 650, "lines": [{"frequency_cm-1": 142, "symmetry": "B3u (∥ a)", "relative_intensity": 1, "raman_active": false, "kinetic_energy": "Cu 93%"}, {"frequency_cm-1": 193, "symmetry": "B1u (∥ c)", "relative_intensity": 3, "raman_active": false, "kinetic_energy": "Cu 75%"}, {"frequency_cm-1": 211, "symmetry": "Au", "relative_intensity": null, "raman_active": false, "kinetic_energy": "Cu 85%"}, {"frequency_cm-1": 225, "symmetry": "B1u (∥ c)", "relative_intensity": 6, "raman_active": false, "kinetic_energy": "Mg 60%, Cu 27%"}, {"frequency_cm-1": 227, "symmetry": "B2u (∥ b)", "relative_intensity": 0, "raman_active": false, "kinetic_energy": "Mg 100%", "motion": "stretches Mg–O"}, {"frequency_cm-1": 231, "symmetry": "B3u (∥ a)", "relative_intensity": 6, "raman_active": false, "kinetic_energy": "Mg 59%, Cu 29%"}, {"frequency_cm-1": 302, "symmetry": "B1g", "relative_intensity": null, "raman_active": true, "kinetic_energy": "O 100%", "motion": "stretches Mg–O"}, {"frequency_cm-1": 307, "symmetry": "B2g", "relative_intensity": null, "raman_active": true, "kinetic_energy": "O 100%", "motion": "stretches Cu–O"}, {"frequency_cm-1": 316, "symmetry": "Ag", "relative_intensity": null, "raman_active": true, "kinetic_energy": "O 100%", "motion": "stretches Cu–O"}, {"frequency_cm-1": 319, "symmetry": "B2u (∥ b)", "relative_intensity": 2, "raman_active": false, "kinetic_energy": "Mg 43%, Cu 42%"}, {"frequency_cm-1": 363, "symmetry": "B1u (∥ c)", "relative_intensity": 52, "raman_active": false, "kinetic_energy": "O 69%, Mg 25%", "motion": "stretches Mg–O"}, {"frequency_cm-1": 365, "symmetry": "B3g", "relative_intensity": null, "raman_active": true, "kinetic_energy": "O 100%", "motion": "stretches Mg–O"}, {"frequency_cm-1": 372, "symmetry": "B3u (∥ a)", "relative_intensity": 46, "raman_active": false, "kinetic_energy": "O 75%, Mg 20%", "motion": "stretches Mg–O"}, {"frequency_cm-1": 394, "symmetry": "B1u (∥ c)", "relative_intensity": 7, "raman_active": false, "kinetic_energy": "Mg 70%, O 24%", "motion": "stretches Mg–O"}, {"frequency_cm-1": 432, "symmetry": "Au", "relative_intensity": null, "raman_active": false, "kinetic_energy": "Mg 85%"}, {"frequency_cm-1": 440, "symmetry": "B1u (∥ c)", "relative_intensity": 13, "raman_active": false, "kinetic_energy": "O 57%, Cu 32%", "motion": "stretches Cu–O"}, {"frequency_cm-1": 462, "symmetry": "B2u (∥ b)", "relative_intensity": 100, "raman_active": false, "kinetic_energy": "O 68%, Mg 27%", "motion": "stretches Cu–O"}, {"frequency_cm-1": 476, "symmetry": "B3u (∥ a)", "relative_intensity": 40, "raman_active": false, "kinetic_energy": "O 81%, Cu 19%", "motion": "stretches Cu–O"}, {"frequency_cm-1": 519, "symmetry": "B2g", "relative_intensity": null, "raman_active": true, "kinetic_energy": "O 100%", "motion": "stretches Cu–O"}, {"frequency_cm-1": 543, "symmetry": "B3g", "relative_intensity": null, "raman_active": true, "kinetic_energy": "O 100%", "motion": "stretches Mg–O"}, {"frequency_cm-1": 560, "symmetry": "B2u (∥ b)", "relative_intensity": 0, "raman_active": false, "kinetic_energy": "O 90%", "motion": "stretches Mg–O"}]}, "structure": {"cell": {"a": 6.068, "b": 8.148, "c": 3.05}, "sites": [["Cu", "4e", 0.25, 0.25, 0], ["Mg", "4d", 0, 0, 0.5], ["O", "4a", 0.25, 0, 0], ["O", "4g", 0, 0.25, 0.4017]], "relaxed_in": "r²SCAN", "starting_structure": "a calculated one from the Materials Project"}, "ground_state": {"method": "r²SCAN", "program": "dft", "energy_above_hull_meV_per_atom": 38, "magnetic_order": "antiferromagnetic"}, "notes_on_the_results": {"notes": ["By symmetry, the optical modes are Ag + B1g + 2B2g + 2B3g, seen in Raman spectra alone; 5B1u + 4B2u + 4B3u, seen in infrared spectra alone; and 2Au, seen in neither.", "The Born charges, as means over directions and each element's atoms, are 1.91 for Cu, 2.05 for Mg and −1.98 for O. A line's dipole needn't follow from the mean Born charges, since their principal values run from 1.29 to 2.24 for Cu and from −2.70 to −1.47 for O.", "The remaining notes are on the crystal's structure and ground state.", "Learned potentials relaxed some other structures of this formula and put them higher, and DFT didn't calculate them, so one may still be lower.", "Without a U, the gap in r²SCAN of a compound with moments on an open d shell can be several times too narrow."]}, "run_times": {"this_property": ["r²SCAN finite-difference Γ-point phonons with their ground state (16 atoms, 270 k-points, spin-polarised): 14 min on 16 vCPUs (AMD EPYC).", "r²SCAN single point with Berry-phase polarisation, 10 runs (16 atoms, 360 k-points, spin-polarised): 75 s to 3.5 min each on 16 vCPUs (AMD EPYC), summing to 24 min.", "HSE06 single point (16 atoms, 60 k-points, spin-polarised): 32 s on 16 vCPUs (AMD EPYC).", "HSE06 DFPT permittivity and Born charges with their ground state (16 atoms, 60 k-points, spin-polarised): 19 min on 32 vCPUs (AMD EPYC).", "Together these used 21 vCPU-hours."]}}